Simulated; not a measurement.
{"formula": "Mn2O(PO4)", "space_group": "C2/c", "property": "band gap", "method": {"name": "HSE06, without phonons or spin–orbit coupling", "program": "dft", "known_error": "In our tests on 44 magnetic insulators of 3d metals, HSE06 missed the measured gap, mostly an edge of absorption, by 0.7 eV on average, and was usually too wide."}, "notes": ["Whether the gap is direct is judged in the zone of the magnetic cell, which is twice as large as the crystal's primitive cell and folds its bands.", "The remaining notes are on the crystal's structure and ground state.", "r²SCAN+U can choose the wrong magnetic order, or give one to a crystal that really has none."], "structure": {"cell": {"a": 13.101, "b": 6.63, "c": 9.741, "beta": 121.43}, "sites": [["Mn", "8f", 0.0407, 0.2468, 0.481], ["Mn", "8f", 0.1341, 0.1042, 0.8323], ["P", "8f", 0.1816, 0.4157, 0.3109], ["O", "8f", 0.0141, 0.0931, 0.8842], ["O", "8f", 0.0817, 0.4868, 0.1456], ["O", "8f", 0.1348, 0.2277, 0.3541], ["O", "8f", 0.2068, 0.1401, 0.6967], ["O", "8f", 0.2138, 0.4186, 0.9377]], "relaxed_in": "r²SCAN+U (U = 1.7 eV on Mn)", "starting_structure": "a calculated one from the Materials Project"}, "values": {"band_gap_eV": 1.87, "gap_type": "direct", "least_direct_gap_eV": 1.87, "sizes_of_the_largest_moments_within_atomic_spheres_μB": {"Mn": 4.16}}, "ground_state": {"method": "r²SCAN+U", "program": "dft", "energy_above_hull_meV_per_atom": 5, "band_gap_eV": 0.81, "magnetic_order": "antiferromagnetic"}, "run_times": {"this_property": ["HSE06 single point with band energies (64 atoms, 8 k-points, bands at 6 k-points, spin-polarised): 1.8 min on 32 vCPUs (AMD EPYC)."]}}